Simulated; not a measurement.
{"formula": "Cu3PtO6", "space_group": "R3", "property": "magnetic ground state among collinear orders", "method": {"name": "r²SCAN", "program": "dft", "known_error": "On oxides and halides that come out as metals without a U in our tests, it told rightly whether a magnet has a net moment or is an antiferromagnet in 25 of 44, and gave moments to 32 of 38 that have no magnetic order. Its competing phases and elements may have used one too. Put on one zero, their energies agreed within 0.13 meV per atom in nine of ten, but about one magnetic run in fifty ended in another state."}, "notes": ["The moments are spins alone, and a site's is that within a sphere whose radius is about 0.4 of its atom's shortest bond.", "A label such as Cu1 counts that element's sites, in the structure's order.", "The values with spin–orbit coupling rest on a further run, with no atom moved and the spins started along c. All the others leave it out.", "Without a U, r²SCAN can turn an insulating oxide or halide with moments into a metal.", "r²SCAN can give a metal moments that are too large, or that the real one lacks, and can choose the wrong order."], "caution": "Some of these results are doubtful; see the notes after them.", "structure": {"cell": {"a": 5.047, "c": 13.603}, "sites": [["Cu", "3a", 0, 0, 0], ["Cu", "3a", 0, 0, 0.2007], ["Cu", "3a", 0, 0, 0.4927], ["Pt", "3a", 0, 0, 0.6919], ["O", "9b", 0.0071, 0.6993, 0.5967], ["O", "9b", 0.0285, 0.3613, 0.7627]], "relaxed_in": "r²SCAN", "starting_structure": "a calculated one from the Alexandria database"}, "values": {"magnetic_order": "antiferromagnetic", "kind_of_order_is_decided_in_this_method": true, "net_moment_μB_per_formula_unit": 0.0, "site_moments_μB": {"Cu1": [0.81, -0.81], "Cu2": [0.78, -0.78], "Cu3": [0.76, -0.76], "O1": [0.31, -0.31, 0.11, -0.11], "O2": [0.07, -0.07]}, "with_spin_orbit": {"sizes_of_spin_moments_μB": {"Cu": 0.78, "O": {"from": 0.07, "to": 0.3}}}, "without_it_on_the_same_k_points": {"sizes_of_spin_moments_μB": {"Cu": 0.78, "O": {"from": 0.07, "to": 0.31}}}, "list_of_orders": [{"order": "spins opposed in none of the Cu1–Cu2 pairs at 2.75 Å, 1/3 of the Cu2–Cu3 pairs at 2.98 Å, 2/3 of the Cu1–Cu2 pairs at 3.42 Å, 1/3 of the Cu1–Cu3 pairs at 3.63 Å and 1/3 at 3.76 Å", "energy_meV_per_magnetic_atom": -0.5}, {"order": "parallel spins", "energy_meV_per_magnetic_atom": 0}, {"order": "spins opposed in none of the Cu1–Cu2 pairs at 2.75 Å, none of the Cu2–Cu3 pairs at 2.98 Å, all of the Cu1–Cu2 pairs at 3.42 Å, none of the Cu1–Cu3 pairs at 3.63 Å and all at 3.76 Å", "energy_meV_per_magnetic_atom": 1.1}, {"order": "the ground state's order (spins opposed in all of the Cu1–Cu2 pairs at 2.75 Å, 1/3 of the Cu2–Cu3 pairs at 2.98 Å, 1/3 of the Cu1–Cu2 pairs at 3.42 Å, 2/3 of the Cu1–Cu3 pairs at 3.63 Å and 2/3 at 3.76 Å)", "energy_meV_per_magnetic_atom": 4.7}]}, "ground_state": {"method": "r²SCAN", "program": "dft", "energy_above_hull_meV_per_atom": 52}, "notes_on_the_results": {"notes": ["By their coarse meshes of k-points, the list's energies can be several meV off.", "Spins are opposed in all of the Cu1–Cu2 pairs at 2.73 Å and in 1/3 of the Cu2–Cu3 pairs at 2.97 Å.", "This is the lowest state found from 34 collinear starts. The list's distances and energies, per Cu, are from rougher runs with fewer k-points, on the structure relaxed from parallel spins. With the two compared states relaxed and with the full k-points, this state lies 11.4 meV per Cu below parallel spins. The order that is lowest in the list ends 2.4 meV per Cu above this one. The list leaves out further states, from +1.7 up.", "In its magnetic order, a distortion strains the crystal by up to 1.5% and shifts atoms by up to 0.04 Å, which is averaged out in the structure that is given. Before that averaging, Cu2 has 6 O at 1.94 to 2.15 Å; Cu3 has 6 O at 1.93 to 2.12 Å; Cu1 has 6 O at 1.96 to 2.06 Å."]}}